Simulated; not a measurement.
{"formula": "Ca2RhB", "space_group": "C2/m", "property": "one free layer's structure and bands, and the energy to peel it off the crystal", "method": {"name": "r²SCAN+rVV10", "program": "dft", "known_error": "In our tests its exfoliation energies lay within the wide scatter of measurements for three crystals and 35% under the one measurement for a fourth, and of gapless layers only graphene has been compared, whose work function it put 0.3 eV too low."}, "notes": ["The layer's values leave out spin–orbit coupling.", "The layer was relaxed with about 14 Å of vacuum between its images, keeping its symmetry, and wasn't tested for distortions or unstable vibrations. Its cell is converged to about 0.3% by its stress, with any steps made between relaxations in fixed cells.", "The space group and the ground state are the bulk crystal's, as are the sizes of the errors in the later notes, though their warnings about the method hold for the layer too."], "caution": "Some of these results are doubtful; see the notes after them.", "values": {"exfoliation_energy_meV_per_Å2": 80.0, "exfoliation_energy_meV_per_atom": 241, "layer_band_gap_eV": 0.0, "layer_states_at_fermi_level_per_eV_per_atom": 0.59, "layer_work_function_eV": 3.43, "layer_magnetic_order": "none", "layer_thickness_between_outermost_nuclei_Å": 5.04, "layer_strain_when_freed_percent": {"least": -0.4, "greatest": 0.6}, "layer_spacing_in_the_crystal_Å": 7.71, "shortest_contact_between_layers_Å": 3.99}, "structure": {"free_layer": {"layer_group_in_its_standard_setting": "p112/m", "cell": {"a": 4.098, "b": 5.951, "gamma": 97.3}, "columns": ["element", "x", "y", "height_Å"], "atoms": [["Ca", 0.5, 0.5, -2.52], ["Ca", 0.0, 0.0, -1.583], ["Ca", 0.0, 0.0, 1.583], ["Ca", 0.5, 0.5, 2.52], ["Rh", 0.4178, 0.7155, 0.0], ["Rh", 0.5823, 0.2845, 0.0], ["B", 0.1221, 0.3926, 0.0], ["B", 0.8779, 0.6074, 0.0]], "relaxed_in": "r²SCAN+rVV10"}, "bulk_crystal": {"cell": {"a": 5.972, "b": 15.42, "c": 4.078, "beta": 97.59}, "sites": [["Ca", "4g", 0, 0.1055, 0], ["Ca", "4h", 0, 0.3358, 0.5], ["Rh", "4i", 0.2841, 0, 0.5808], ["B", "4i", 0.3939, 0, 0.1224]], "relaxed_in": "r²SCAN+rVV10", "starting_structure": "a calculated one from the Alexandria database"}}, "ground_state": {"method": "r²SCAN+rVV10", "program": "dft", "energy_above_hull_meV_per_atom": 83, "magnetic_order": "none"}, "notes_on_the_results": {"notes": ["The shortest contact between the crystal's layers is Ca–Ca, which may be partly a chemical bond, unlike those in the van der Waals crystals of our tests."]}, "run_times": {"this_property": ["r²SCAN+rVV10 single point, 10 runs (8 atoms): from 16 s (140 k-points, cell with vacuum) to 63 s (1,260 k-points) on 16 vCPUs (Intel Xeon), summing to 5.8 min.", "r²SCAN+rVV10 relaxation in a fixed cell, 5 runs (8 atoms, 140 k-points, cell with vacuum): from 15 s (5 steps) to 22 s (4 steps) on 16 vCPUs, summing to 95 s.", "r²SCAN+rVV10 single point with band energies (8 atoms, 140 k-points, bands at 188 k-points, cell with vacuum): 28 s on 16 vCPUs (Intel Xeon).", "Together these used 2.1 vCPU-hours."]}}